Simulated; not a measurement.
{"formula": "Ba3Sc2O5I2", "space_group": "I4/mmm", "property": "electric field gradients and quadrupole couplings", "method": {"name": "r²SCAN+rVV10", "program": "dft", "known_error": "In our tests on 74 crystals, 83 quadrupole couplings of various elements lay typically 10% from the measured ones, and within 25% four times in five, though small ones can be far off."}, "notes": ["The gradients are for atoms at rest. Vzz is the tensor's principal value of largest size. A coupling is the size of eQVzz/h, for the isotope's tabulated quadrupole moment Q (Stone, IAEA, INDC(NDS)-0833, 2021). A site's number counts its element's sites in the structure's order.", "Spin–orbit coupling is left out, which can move the gradients at and beside I. In our tests it moved some heavy elements' by next to nothing, and Bi's in Bi₂Se₃ by over half.", "The remaining notes are on the crystal's structure and ground state.", "The gap in r²SCAN+rVV10 is typically 20 to 30% too narrow, by our tests.", "With spin–orbit coupling a gap in r²SCAN+rVV10 is usually too narrow, so it needn't be nearer the real one than the gap without."], "caution": "Some of these results are doubtful; see the notes after them.", "structure": {"cell": {"a": 4.235, "c": 28.229}, "sites": [["Ba", "2a", 0, 0, 0], ["Ba", "4e", 0, 0, 0.1372], ["Sc", "4e", 0, 0, 0.4306], ["O", "2b", 0, 0, 0.5], ["O", "8g", 0, 0.5, 0.078], ["I", "4e", 0, 0, 0.3023]], "relaxed_in": "r²SCAN+rVV10", "starting_structure": "a calculated one, made by putting other elements into a structure from the Materials Project or the Crystallography Open Database and relaxing it with the learned potential PET-OMat"}, "values": {"sites": {"Ba1": {"Vzz_1e21_V_per_m2": 0.0}, "Ba2": {"Vzz_1e21_V_per_m2": -0.015, "asymmetry": 0.0, "isotope": "137Ba", "quadrupole_coupling_size_MHz": 0.084, "highest_NQR_line_MHz": 0.042}, "Sc": {"Vzz_1e21_V_per_m2": 4.99, "asymmetry": 0.0, "isotope": "45Sc", "quadrupole_coupling_size_MHz": 26.5, "highest_NQR_line_MHz": 5.69}, "O1": {"Vzz_1e21_V_per_m2": -0.84, "asymmetry": 0.0, "isotope": "17O", "quadrupole_coupling_size_MHz": 0.523, "highest_NQR_line_MHz": 0.157}, "O2": {"Vzz_1e21_V_per_m2": -1.34, "asymmetry": 0.91, "isotope": "17O", "quadrupole_coupling_size_MHz": 0.827, "highest_NQR_line_MHz": 0.222}, "I": {"Vzz_1e21_V_per_m2": 11.0, "asymmetry": 0.0, "Vzz_axis": "along c (towards a neighbouring Sc)", "isotope": "127I", "quadrupole_coupling_size_MHz": 184, "highest_NQR_line_MHz": 55.1}}}, "ground_state": {"method": "r²SCAN+rVV10", "program": "dft", "energy_above_hull_meV_per_atom": 8, "magnetic_order": "none"}, "notes_on_the_results": {"notes": ["By Löwdin's projections, I's p orbital along the axis of Vzz holds 1.75 electrons, and the two across it 1.77 each on average. These counts move charge from anions to cations, so they compare only between sites with like neighbours, and to about 0.03 electron. In our tests an imbalance of under 0.2 electron followed the gradient poorly.", "At Ba1, Vzz is under 0.005 in size, and is counted as zero.", "Where the asymmetry is near 1, Vzz's sign and axis say little."]}, "run_times": {"this_property": ["r²SCAN+rVV10 single point with electric field gradients (12 atoms, 243 k-points): 37 s on 4 vCPUs (Intel Xeon).", "r²SCAN+rVV10 single point (12 atoms, 243 k-points): 27 s on 4 vCPUs (Intel Xeon).", "Together these used 4.3 vCPU-minutes."]}}